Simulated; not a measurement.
{"formula": "KGd(SO4)2·H2O", "space_group": "P2_1/c", "property": "orbital make-up of the electronic states", "method": {"name": "r²SCAN, with Löwdin's projections of the states", "program": "our DFT code", "known_error": "In our tests on 61 crystals, our DFT code and VASP agreed within 0.05 eV on a centre and 1 point on a share nine times in ten, but another choice of orbitals often changes a share by 10 to 60% of itself, and typically moves a centre by 0.1 eV, or by 0.3 for an early metal's d and 0.7 for a metal's p."}, "notes": ["Our DFT code projects the states on free atoms' orbitals, made orthogonal by Löwdin's method, and our own script averages over energy, so counts and shares are approximate.", "A shell's centre is the mean energy of the middle 80% of its filled states, over all its element's atoms, and its marks are the means around their 10% and 90% points. Its count includes its share of the bonds, so a formally empty shell has one too.", "What a shell has below the lowest energy that is counted, as in the 2s bands of N, O and F, is left out, so its count can be short.", "r²SCAN puts Gd's filled 4f states about 3 eV too high, and its empty ones too low.", "Energies are from the valence-band top, and states are counted down to −12 eV, or −17 for K 3p. A shell may have gaps between its marks, so its centre is a mean and needn't be a level. Weight in a distant band can pull a mark far out, and the centre too.", "The shares of the highest filled and the lowest empty state are means over any states that are degenerate with them. Those within 0.3 eV can differ, since a flatter band nearby can outweigh that state.", "The rest of the states lies in shells that aren't named, such as most elements' outer s, or in no orbital, as between the atoms. Most metals' empty p shells aren't projected on, so their neighbours' counts and shares take in part of that weight.", "The d shell of Gd is wide enough to take in part of the neighbours' states, so its weight in the filled states can be too high.", "These states are calculated without spin–orbit coupling, which would split Gd 4f.", "The remaining notes are on the crystal's structure and ground state.", "The gap in r²SCAN is typically 20 to 30% too narrow, by our tests.", "r²SCAN can choose the wrong magnetic order, or give one to a crystal that really has none."], "caution": "The crystal's structure or ground state is in some doubt; see the notes after the results.", "values": {"filled_shells": {"K 3p": {"electrons_per_atom": 6.0, "centre_eV": -10.83, "lower_mark_eV": -10.9, "upper_mark_eV": -10.8}, "Gd 5d": {"electrons_per_atom": 1.1, "centre_eV": -3.99, "lower_mark_eV": -7.7, "upper_mark_eV": -0.8}, "Gd 4f": {"electrons_per_atom": 7.1, "centre_eV": -2.44, "lower_mark_eV": -2.8, "upper_mark_eV": -2.0}, "H 1s": {"electrons_per_atom": 0.3, "centre_eV": -6.83, "lower_mark_eV": -7.4, "upper_mark_eV": -4.3}, "S 3p": {"electrons_per_atom": 1.2, "centre_eV": -5.95, "lower_mark_eV": -6.4, "upper_mark_eV": -4.1}, "O 2p": {"electrons_per_atom": 4.9, "centre_eV": -2.77, "lower_mark_eV": -6.6, "upper_mark_eV": -0.3}}, "shares_within_0.3_eV_of_the_valence_band_top_percent": {"O 2p": 97, "Gd 4f": 1, "Gd 5d": 1, "the rest": 1}, "shares_within_0.3_eV_of_the_conduction_band_bottom_percent": {"Gd 4f": 98, "O 2p": 1, "the rest": 1}, "shares_of_the_highest_filled_state_percent": {"O 2p": 97, "Gd 5d": 1, "Gd 4f": 1, "the rest": 1}, "shares_of_the_lowest_empty_state_percent": {"Gd 4f": 99, "the rest": 1}, "other_spins_edge_below_the_valence_band_top_eV": 0.01, "other_spins_edge_above_the_conduction_band_bottom_eV": 1.46, "top_and_bottom_have_opposite_spins": true}, "structure": {"cell": {"a": 10.18, "b": 8.283, "c": 10.354, "beta": 118.96}, "sites": [["K", "4e", 0.2075, 0.1702, 0.1853], ["Gd", "4e", 0.2546, 0.6421, 0.0407], ["H", "4e", 0.3201, 0.5136, 0.4783], ["H", "4e", 0.4381, 0.5502, 0.6381], ["S", "4e", 0.051, 0.635, 0.1835], ["S", "4e", 0.4932, 0.206, 0.5959], ["O", "4e", 0.0596, 0.7407, 0.5838], ["O", "4e", 0.0827, 0.7067, 0.3257], ["O", "4e", 0.102, 0.0657, 0.3839], ["O", "4e", 0.1626, 0.5099, 0.2014], ["O", "4e", 0.3356, 0.5762, 0.564], ["O", "4e", 0.3774, 0.6173, 0.8995], ["O", "4e", 0.4006, 0.0938, 0.6298], ["O", "4e", 0.4043, 0.2143, 0.9542], ["O", "4e", 0.4466, 0.6727, 0.283]], "relaxed_in": "r²SCAN", "starting_structure": "a calculated one from the Materials Project"}, "ground_state": {"method": "r²SCAN", "program": "our DFT code", "energy_above_hull_meV_per_atom": 0, "magnetic_order": "ferromagnetic", "kind_of_order_is_decided_in_this_method": false}, "notes_on_the_results": {"notes": ["The highest energy at which K 3p holds most of the states is −10.78 eV, and the next band begins 1.55 eV above that.", "The remaining notes are on the crystal's structure and ground state.", "The magnetic order is undecided, since the lowest states are too close to rank with confidence."]}, "run_times": {"this_property": ["Our DFT code, r²SCAN single point with density of states (60 atoms, 3×3×3 k-mesh, 294-point k-mesh for the density of states, spin-polarised): 19 min on 16 vCPUs (AMD EPYC)."]}}